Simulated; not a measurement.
{"formula": "Ba2BiNbO6", "space_group": "C2/m", "property": "dielectric response", "method": {"name": "r²SCAN perturbation theory, at 0 K", "program": "dft", "known_error": "In our tests of r²SCAN on salts of Pb or Bi, without spin–orbit coupling, no electronic permittivity under 10 was compared with a measurement."}, "notes": ["The indices and the reflectance, at normal incidence, hold well below the gap and above the vibrations, and the polarisability is by Clausius and Mossotti's relation. A single permittivity is a mean over directions, and the single index and the reflectance follow from the mean electronic permittivity. The principal indices are listed lowest first, and the birefringence is their spread.", "Tensors have x along a and y in the plane of a and b, and a Born tensor is that of the atom at its site's listed position, with a row for each direction of the field. An element's sites are numbered in the structure's order.", "The listed frequencies are harmonic, at Γ and transverse, with each degenerate set given once. Stability away from Γ wasn't calculated.", "The remaining notes are on the crystal's structure and ground state.", "With spin–orbit coupling a gap in r²SCAN is usually too narrow, so it needn't be nearer the real one than the gap without."], "caution": "Some of these results are doubtful; see the notes after them.", "values": {"static_permittivity": null, "electronic_permittivity": 5.47, "ionic_permittivity": null, "refractive_index": 2.34, "principal_refractive_indices": [2.332, 2.337, 2.346], "birefringence": 0.015, "reflectance_below_the_gap": 0.161, "electronic_polarisability_Å3_per_formula_unit": 22.5, "static_permittivity_tensor": null, "electronic_permittivity_tensor": [[5.46, 0, -0.01], [0, 5.44, 0], [-0.01, 0, 5.5]], "born_charges_e": [{"site": "Ba", "mean": 2.74, "tensor": [[2.71, 0, -0.09], [0, 2.7, 0], [-0.1, 0, 2.79]]}, {"site": "Bi", "mean": 5.59, "tensor": [[5.53, 0, -0.47], [0, 5.36, 0], [0.4, 0, 5.86]]}, {"site": "Nb", "mean": 8.12, "tensor": [[8.22, 0, 0.37], [0, 8.09, 0], [-0.28, 0, 8.06]]}, {"site": "O1", "mean": -3.21, "tensor": [[-4.48, 0, -1.95], [0, -1.66, 0], [-1.99, 0, -3.49]]}, {"site": "O2", "mean": -3.19, "tensor": [[-2.55, 1.3, 1.04], [1.29, -3.89, -1.76], [1.02, -1.63, -3.13]]}], "infrared_active_frequencies_cm-1": [41, 54, 70, 102, 105, 122, 168, 173, 222, 274, 277, 279, 352, 364, 378], "permittivity_that_each_adds": null, "other_optical_frequencies_cm-1": [57, 61, 100, 102, 108, 184, 349, 355, 372, 511, 513, 751], "highest_polar_longitudinal_frequency_cm-1": 648}, "structure": {"cell": {"a": 10.46, "b": 6.044, "c": 6.111, "beta": 125.28}, "sites": [["Ba", "4i", 0.2489, 0, 0.744], ["Bi", "2a", 0, 0, 0], ["Nb", "2d", 0, 0.5, 0.5], ["O", "4i", 0.271, 0, 0.2066], ["O", "8j", 0.0351, 0.2675, 0.3075]], "relaxed_in": "r²SCAN", "starting_structure": "a calculated one from the Alexandria database"}, "ground_state": {"method": "r²SCAN", "program": "dft", "energy_above_hull_meV_per_atom": 22, "magnetic_order": "none"}, "notes_on_the_results": {"notes": ["The static permittivity is too unsure to count as a result. A polar vibration, at 41 cm⁻¹, is too near zero to tell whether the crystal would distort, since for such a vibration a real frequency under 41 cm⁻¹ can't be told from an imaginary one. As calculated, the static permittivity would be 371 along b, and from 211 to 678 in the plane of a and c, with a mean of 420. The polar vibrations' mean frequency, weighted by what each adds and taken over inverse squares, is only roughly 47 cm⁻¹.", "The lowest optical vibration's kinetic energy is 66% O and 32% Bi, and the highest one's 100% O.", "The structure's symmetry forbids piezoelectricity.", "The remaining notes are on the crystal's structure and ground state.", "Without spin–orbit coupling, a wide gap in r²SCAN of an oxide of Bi is typically within about 10% of the measured edge of absorption."]}, "run_times": {"this_property": ["r²SCAN DFPT Γ-point phonons, permittivity and Born charges with their ground state (10 atoms, 105 k-points, further k-points of its own for the field's response): 68 s on 16 vCPUs (Intel Xeon).", "r²SCAN DFPT Γ-point phonons with their ground state (10 atoms, 7×7×7 k-mesh): 1.8 min on 16 vCPUs (Intel Xeon).", "Together these used 47 vCPU-minutes."]}}